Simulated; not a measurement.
{"formula": "BaAu2SiS4", "space_group": "I222", "property": "piezoelectric response", "method": {"name": "r²SCAN+rVV10, from the Berry phases and stresses of strained cells, the Born charges and the vibrations at Γ, at 0 K, with the response to a field in r²SCAN", "program": "dft", "known_error": "In our tests of r²SCAN on three crystals like wurtzite, d₃₃ was 2 to 20% from the measured one, and a soft crystal's coefficients, or those whose electrons' and atoms' parts largely cancel, can be much further off."}, "notes": ["The coefficients are the independent ones of one domain, in Voigt's notation, with x along a and y in the plane of a and b. e is for a held strain, and d for a free crystal. Both change sign in the inverted crystal.", "The values leave out spin–orbit coupling.", "The remaining notes are on the crystal's structure and ground state.", "The gap in r²SCAN+rVV10 is typically 20 to 30% too narrow, by our tests."], "caution": "Some of these results are doubtful; see the notes after them.", "structure": {"cell": {"a": 6.27, "b": 7.654, "c": 7.998}, "sites": [["Ba", "2a", 0, 0, 0], ["Au", "4j", 0, 0.5, 0.1807], ["Si", "2c", 0, 0, 0.5], ["S", "8k", 0.1894, 0.1667, 0.6567]], "relaxed_in": "r²SCAN+rVV10", "starting_structure": "a calculated one, made by putting other elements into a structure from the Materials Project or the Crystallography Open Database and relaxing it with the learned potential PET-OMat"}, "values": {"largest_longitudinal_e_C_per_m2": 0.05, "largest_longitudinal_d_pC_per_N": null, "largest_shear_d_pC_per_N": null, "size_of_hydrostatic_d_pC_per_N": 0.0, "largest_longitudinal_g_mV_m_per_N": null, "largest_thickness_coupling_k2_percent": 0.1, "largest_shear_thickness_coupling_k2_percent": 1.0, "largest_clamped_film_e31f_C_per_m2": 0.18, "largest_harvesting_figure_GPa": 0.31, "e_C_per_m2": {"e14": 0.12, "e25": -0.14, "e36": -0.11}, "d_pC_per_N": null, "elastic_constants_GPa": {"C11": 95.6, "C12": 37.2, "C13": 23.9, "C22": 41.0, "C23": 28.0, "C33": 57.0, "C44": 5.4, "C55": 14.2, "C66": 18.9}}, "ground_state": {"method": "r²SCAN+rVV10", "program": "dft", "energy_above_hull_meV_per_atom": 29, "magnetic_order": "none"}, "notes_on_the_results": {"notes": ["Strain coefficients, for a free crystal, as calculated but too unsure to count: d₁₄ = 23.2, d₂₅ = −9.9 and d₃₆ = −5.8 pC/N.", "The longitudinal e is largest in size along (x, y, z) = (0.58, 0.58, 0.58), at −0.05 C/m². Of that, −0.27 comes from the electrons with the atoms held, and +0.22 from the atoms' shifts, to which the vibration at 38 cm⁻¹ (49% Ba, 36% Au and 14% S, by kinetic energy) gives +0.15.", "A plate's most nearly longitudinal thickness vibration has a coupling k² of up to 0.1%, with the plate's normal along (x, y, z) = (0.44, 0.65, 0.62). Along it, the static permittivity with the cell held is 11.3, and the stiffness against stretching is 52 GPa. A shear thickness vibration's k² is up to 1.0%, with the normal along (x, y, z) = (0.00, 0.65, 0.76). Its motion is along (x, y, z) = (1.00, 0.00, 0.00), with an e of 0.12 C/m² in size and a stiffness at zero field of 16.2 GPa. The static permittivity along that normal is 10.7.", "In a film that its substrate holds in the plane, the transverse coefficient e₃₁,f, which is the charge on its faces for a stretch in the plane, is up to 0.18 C/m² in size, with the film's normal along (x, y, z) = (0.63, 0.52, 0.58). With that normal, e₃₁,f is +0.18 C/m² for a stretch along (x, y, z) = (0.78, −0.48, −0.41), against −0.07 for one across that. Of the +0.18, +0.14 comes from the electrons with the atoms held, and +0.04 from the atoms' shifts. The harvesting figure e₃₁,f²/ε is up to 0.31 GPa, with the normal along (x, y, z) = (0.59, 0.46, 0.66), where e₃₁,f is 0.17 C/m² in size and the film's relative permittivity is 11.0.", "The strain coefficients d are too unsure to count one by one, since together they would change by more than a quarter with C₁₁, C₂₂, … C₆₆ each 1 GPa stiffer and the vibrations stiffer by their likely error. Most of that change comes from the vibrations, the lowest of which is at 38 cm⁻¹. So stiffened, the largest longitudinal d would be 0.6 pC/N, a plate's largest voltage coefficient g would be 6.0 mV m/N and the largest shear coefficient would be 11.3 pC/N. The crystal isn't polar, so an equal pressure on all sides gives no polarisation.", "Those oversensitive figures came out as follows: the largest longitudinal d 1.4 pC/N, a plate's largest g 14.1 mV m/N and the largest shear coefficient 23.2 pC/N.", "The electrons' and the atoms' parts largely cancel, so e and the figures that follow from it are rough."]}, "run_times": {"this_property": ["r²SCAN+rVV10 finite-difference Γ-point phonons with their ground state (8 atoms, 96 k-points): 76 s on 16 vCPUs (Intel Xeon).", "r²SCAN DFPT permittivity and Born charges with their ground state (8 atoms, 96 k-points, further k-points of its own for the field's response): 19 s on 16 vCPUs (AMD EPYC).", "r²SCAN+rVV10 single point with Berry-phase polarisation, 7 runs (8 atoms, 6×6×6 k-mesh): 26 to 34 s each on 4 vCPUs (Intel Xeon), summing to 3.7 min.", "Together these used 40 vCPU-minutes."]}}